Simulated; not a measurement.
{"formula": "FePO4", "space_group": "C222_1", "property": "relaxed structure and formation energy", "method": {"name": "r²SCAN+U (U = 2.5 eV on Fe)", "program": "dft", "known_error": "On oxides and halides with a U in our tests, it missed measured formation enthalpies by 0.03 eV per atom and volumes by 1% on average. Its competing phases and elements may have used any of our builds. Put on one zero, their energies agreed within 0.13 meV per atom in nine of ten, but about one magnetic run in fifty ended in another state."}, "notes": ["A learned potential took the relaxation's first steps, and DFT finished it. No distortion of lower symmetry was looked for, except any that an order of spins or orbitals brings, so the crystal may be unstable against one.", "The hull is built from a list of measured and predicted phases of these elements, in the same method. Most of those were relaxed by a learned potential and then loosely by DFT, which in a few left the potential's cell as it was.", "The energies of the metals with a U, and of O₂, F₂ and Cl₂, each have a shift that is fitted to measured formation enthalpies.", "A label such as O1 counts that element's sites, in the structure's order.", "The formation energy is relative to Fe's fitted energy, black P (measured enthalpies usually start from red P or else from white P, which lies higher) and O₂'s fitted energy.", "In our tests on oxides, the gap in r²SCAN with a U missed measured ones by 0.5 eV on average, and was about as often too wide as too narrow.", "r²SCAN+U can choose the wrong magnetic order, or give one to a crystal that really has none."], "caution": "Some of these results are doubtful; see the notes after them.", "structure": {"cell": {"a": 7.216, "b": 7.244, "c": 7.104}, "sites": [["Fe", "4a", 0.188, 0, 0], ["P", "4b", 0, 0.3155, 0.25], ["O", "8c", 0.0369, 0.1961, 0.0756], ["O", "8c", 0.169, 0.4378, 0.2906]], "relaxed_in": "r²SCAN+U (U = 2.5 eV on Fe)", "before_relaxation": {"source": "a calculated one from the Alexandria database", "space_group": "C222_1", "cell": {"a": 7.404, "b": 7.412, "c": 7.33}, "sites": [["Fe", "4a", 0.1967, 0, 0], ["P", "4b", 0, 0.3062, 0.25], ["O", "8c", 0.0472, 0.1888, 0.0826], ["O", "8c", 0.1631, 0.4267, 0.2995]]}}, "values": {"formation_energy_eV_per_atom": -2.17, "energy_above_hull_meV_per_atom": 27, "band_gap_eV": 3.11, "gap_is_direct": true, "least_direct_gap_eV": 3.11, "density_g_per_cm3": 2.7, "volume_Å3_per_atom": 15.47, "magnetic_order": "antiferromagnetic", "kind_of_order_is_decided_in_this_method": true, "net_moment_μB_per_formula_unit": 0.0, "dimensions_of_bonding": 3, "is_polar": false, "nearest_neighbours_Å": {"P–O": 1.53, "Fe–O": 1.87}, "neighbours": {"Fe": "4 O at 1.87 Å [FeO₄ tetrahedron, angles 106 to 113°]", "P": "4 O at 1.53 Å", "O1": "1 P at 1.53 Å and 1 Fe at 1.87 Å (P–O–Fe 140°)", "O2": "1 P at 1.53 Å and 1 Fe at 1.87 Å (P–O–Fe 137°)"}, "lowest_mixture_of_other_formulas": [{"formula": "Fe4(P2O7)3", "space_group": "P2_1/c", "share_of_atoms": 0.646, "formation_energy_eV_per_atom": -2.243, "structure_is_from": "the Materials Project"}, {"formula": "Fe4O3(PO4)2", "space_group": "P-1", "share_of_atoms": 0.354, "formation_energy_eV_per_atom": -2.043, "structure_is_by_analogy": true}], "energy_above_that_mixture_meV_per_atom": 2}, "measured": ["Measured on FePO4 (phase not stated): density 3.04 g/cm³.", "Measured on FePO4 (phase not stated): formation enthalpy -299.6 kcal/mol (298 K).", "Measured on FePO4 (phase not stated): formation enthalpy -1297 kJ/mol, or -2.24 eV/atom.", "Measured on FePO4 (phase not stated): formation enthalpy -1297 kJ/mol.", "Measured on FePO4 (P3121): volume 13.94 Å³/atom (diffraction).", "Measured on FePO4 (P3121): volume 13.66 Å³/atom (293 K, diffraction)."], "notes_on_the_results": {"notes": ["Through its 4 O, Fe shares corners with 4 P. Through its 4 O, P shares corners with 4 Fe.", "The crystal lies 27 meV per atom above another structure of this formula, one from the Materials Project in space group P-1. That structure has a formation energy of −2.197 eV per atom and 13.0 Å³ per atom, and is listed with 12 atoms in its primitive cell. On its own mesh of k-points, that structure's gap is 2.9 eV in r²SCAN+U (a full calculation may find another magnetic order, and a gap that differs by about 1 eV).", "Another structure of this formula, a measured one (COD 1518115) in space group P3_121, lies 10 meV per atom below the crystal.", "Occupations of the d shells' natural orbitals, out of 1 for each spin, with U = 2.5 eV on Fe: Fe, majority 0.99 × 5 and minority 0.20 × 2, 0.15, 0.14, 0.09.", "The band gap is direct, at a point near k = (0, 0.84, 0.29). The conduction bands are as low at the zone-boundary point k = (0, 1, 0), to within 0.01 eV. Here k is in the reciprocal axes of the conventional cell."]}, "run_times": {"relaxation_and_ground_state": ["The learned potential PET-OMat, first guess at the structure, which DFT may not use (12 atoms): 9 s on 4 vCPUs (AMD EPYC).", "r²SCAN+U single point, 12 runs: from 9 s (12 atoms, 32 k-points, light settings) to 39 s (12 atoms, 200 k-points, spin-polarised) on 4 vCPUs (Intel Xeon), summing to 3.8 min.", "r²SCAN+U single point, 2 runs (spin-polarised): 9 s (24 atoms, 16 k-points, light settings) and 10 s (12 atoms, 200 k-points) on 16 vCPUs.", "r²SCAN+U relaxation (12 atoms, 54 k-points, spin-polarised, 7 steps): 10 s on 16 vCPUs (AMD EPYC).", "r²SCAN+U single point with band energies, 3 runs (12 atoms, 200 k-points, spin-polarised): from 24 s (bands at 30 k-points) to 39 s (bands at 81 k-points) on 16 vCPUs (Intel Xeon), summing to 94 s.", "Together these used 49 vCPU-minutes."]}}